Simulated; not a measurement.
{"formula": "MgInAlO4", "space_group": "P4_122", "property": "orbital make-up of the electronic states", "method": {"name": "r²SCAN, with Löwdin's projections of the states", "program": "our DFT code", "known_error": "In our tests on 61 crystals, our DFT code and VASP agreed within 0.05 eV on a centre and 1 point on a share nine times in ten, but another choice of orbitals often changes a share by 10 to 60% of itself, and typically moves a centre by 0.1 eV, or by 0.3 for an early metal's d and 0.7 for a metal's p."}, "notes": ["Our DFT code projects the states on free atoms' orbitals, made orthogonal by Löwdin's method, and our own script averages over energy, so counts and shares are approximate.", "A shell's centre is the mean energy of the middle 80% of its filled states, over all its element's atoms, and its marks are the means around their 10% and 90% points. Its count includes its share of the bonds, so a formally empty shell has one too.", "What a shell has below the lowest energy that is counted, as in the 2s bands of N, O and F, is left out, so its count can be short.", "Energies are from the valence-band top, and states are counted down to −12 eV, or −17 for In 5s. A shell may have gaps between its marks, so its centre is a mean and needn't be a level. Weight in a distant band can pull a mark far out, and the centre too.", "The shares of the highest filled and the lowest empty state are means over any states that are degenerate with them. Those within 0.3 eV can differ, since a flatter band nearby can outweigh that state.", "These states are calculated without spin–orbit coupling, which would split In 5p.", "The remaining notes are on the crystal's structure and ground state.", "The gap in r²SCAN is typically 20 to 30% too narrow, by our tests."], "caution": "Some of these results are doubtful; see the notes after them.", "structure": {"cell": {"a": 6.01, "c": 8.382}, "sites": [["Mg", "4a", 0, 0.2541, 0], ["In", "4c", 0.2503, 0.2503, 0.375], ["Al", "4b", 0.5, 0.2535, 0], ["O", "8d", 0.039, 0.2668, 0.7528], ["O", "8d", 0.2671, 0.4764, 0.9782]], "relaxed_in": "r²SCAN", "starting_structure": "a calculated one from the Open Quantum Materials Database"}, "values": {"filled_shells": {"In 5s": {"electrons_per_atom": 0.6, "centre_eV": -4.53, "lower_mark_eV": -5.7, "upper_mark_eV": -2.2}, "In 5p": {"electrons_per_atom": 0.8, "centre_eV": -2.78, "lower_mark_eV": -4.7, "upper_mark_eV": -1.0}, "Al 3p": {"electrons_per_atom": 0.6, "centre_eV": -3.15, "lower_mark_eV": -4.5, "upper_mark_eV": -1.5}, "O 2p": {"electrons_per_atom": 5.2, "centre_eV": -1.9, "lower_mark_eV": -4.4, "upper_mark_eV": -0.4}}, "shares_within_0.3_eV_of_the_valence_band_top_percent": {"O 2p": 96, "In 5p": 1, "the rest": 3}, "shares_within_0.3_eV_of_the_conduction_band_bottom_percent": {"In 5s": 41, "O 2p": 15, "In 5p": 1, "Al 3p": 1, "the rest": 41}, "shares_of_the_highest_filled_state_percent": {"O 2p": 97, "the rest": 3}, "shares_of_the_lowest_empty_state_percent": {"In 5s": 43, "O 2p": 11, "the rest": 46}}, "ground_state": {"method": "r²SCAN", "program": "our DFT code", "energy_above_hull_meV_per_atom": 26, "magnetic_order": "none"}, "notes_on_the_results": {"notes": ["The rest of the states lies in shells that aren't named, such as most elements' outer s, or in no orbital, as between the atoms. At the conduction-band bottom it is so large that the named shells are a poor description. Most metals' empty p shells aren't projected on, so their neighbours' counts and shares take in part of that weight."]}, "run_times": {"this_property": ["Our DFT code, r²SCAN single point with density of states (28 atoms, 48 k-points, 567-point k-mesh for the density of states): 36 s on 16 vCPUs (AMD EPYC)."]}}